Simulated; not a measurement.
{"formula": "RbKNa2Li12Si4O16", "space_group": "I4/m", "property": "relaxed structure and formation energy", "method": {"name": "r²SCAN", "program": "dft", "known_error": "On oxides and halides in our tests, it missed measured formation enthalpies by 0.07 eV per atom and volumes by 1% on average. Its competing phases and elements may have used any of our builds. Put on one zero, their energies agreed within 0.13 meV per atom in nine of ten, but about one magnetic run in fifty ended in another state."}, "notes": ["A learned potential took the relaxation's first steps, and DFT finished it. No distortion of lower symmetry was looked for, except any that an order of spins or orbitals brings, so the crystal may be unstable against one.", "The hull is built from a list of measured and predicted phases of these elements, in the same method. Most of those were relaxed by a learned potential and then loosely by DFT, which in a few left the potential's cell as it was.", "A label such as Li1 counts that element's sites, in the structure's order.", "Our list of phases has no other structure of this formula, so none was compared.", "The gap in r²SCAN is typically 20 to 30% too narrow, by our tests."], "structure": {"cell": {"a": 10.96, "c": 6.287}, "sites": [["Rb", "2a", 0, 0, 0], ["K", "2b", 0, 0, 0.5], ["Na", "4d", 0, 0.5, 0.25], ["Li", "8h", 0.0744, 0.2879, 0], ["Li", "16i", 0.11, 0.7614, 0.2564], ["Si", "8h", 0.2165, 0.577, 0], ["O", "8h", 0.1015, 0.6715, 0], ["O", "8h", 0.1626, 0.4368, 0], ["O", "16i", 0.0905, 0.202, 0.2822]], "relaxed_in": "r²SCAN", "before_relaxation": {"source": "a calculated one from the Open Quantum Materials Database", "space_group": "I4/m", "cell": {"a": 10.933, "c": 6.295}, "sites": [["Rb", "2a", 0, 0, 0], ["K", "2b", 0, 0, 0.5], ["Na", "4d", 0, 0.5, 0.25], ["Li", "8h", 0.0763, 0.2854, 0], ["Li", "16i", 0.1069, 0.7633, 0.2574], ["Si", "8h", 0.2169, 0.5781, 0], ["O", "8h", 0.102, 0.6744, 0], ["O", "8h", 0.1611, 0.4371, 0], ["O", "16i", 0.0894, 0.2004, 0.2811]]}}, "values": {"formation_energy_eV_per_atom": -2.512, "energy_above_hull_meV_per_atom": 0, "cohesive_energy_eV_per_atom": 4.92, "band_gap_eV": 5.67, "gap_is_direct": false, "least_direct_gap_eV": 5.74, "density_g_per_cm3": 2.74, "volume_Å3_per_atom": 10.49, "magnetic_order": "none", "dimensions_of_bonding": 3, "is_polar": false, "nearest_neighbours_Å": {"Si–O": 1.63, "Li–O": 1.89, "Na–O": 2.47, "K–O": 2.79, "Rb–O": 3.01}, "neighbours": {"Rb": "8 O at 3.01 Å [RbO₈ cube]", "K": "8 O at 2.79 Å [distorted KO₈ cube]", "Na": "8 O (4 at 2.47 and 4 at 2.69 Å) [NaO₈ cube]", "Li1": "4 O (1 at 1.90, 1 at 1.98 and 2 at 2.02 Å) [LiO₄, with angles of 101, 108, 111 and 123°]", "Li2": "4 O (3 at 1.89 to 1.95 and 1 at 2.24 Å) [LiO₄, with angles of 78 to 123°; 1 more O at 2.79 Å]", "Si": "4 O (1 at 1.63, 2 at 1.64 and 1 at 1.65 Å) [SiO₄ tetrahedron, angles 106 to 113°]", "O1 and O2": "1 Si at 1.63 to 1.65 Å, 3 Li at 1.89 to 1.98 Å and 2 Na at 2.47 to 2.69 Å", "O3": "1 Si at 1.64 Å, 3 Li (1 at 1.92, 1 at 2.02 and 1 at 2.24 Å), 1 K at 2.79 Å and 1 Rb at 3.01 Å"}, "shortest_distances_of_other_pairs_Å": {"Li–Si": 2.61, "Li–Li": 2.64, "Na–Li": 2.92, "Na–Si": 2.97, "Rb–K": 3.14, "Na–Na": 3.14, "K–Si": 3.22, "Rb–Li": 3.26, "K–Li": 3.26}, "lowest_mixture_of_other_formulas": [{"formula": "RbNa3Li12Si4O16", "space_group": "I4/m", "share_of_atoms": 0.5, "formation_energy_eV_per_atom": -2.51, "structure_is_from": "the Materials Project"}, {"formula": "KLi3SiO4", "space_group": "P-1", "share_of_atoms": 0.25, "formation_energy_eV_per_atom": -2.503, "structure_is_from": "the Materials Project"}, {"formula": "RbNaLi6Si2O8", "space_group": "C2/m", "share_of_atoms": 0.25, "formation_energy_eV_per_atom": -2.504, "structure_is_from": "the Materials Project"}], "energy_above_that_mixture_meV_per_atom": -5}, "notes_on_the_results": {"notes": ["Through its 8 O, Na shares faces with 2 Na, edges with 8 Li and 4 Si, and corners with 8 Li. Through its 4 O, Li1 shares edges with 2 Na and 2 Li, and corners with 4 Li (Li–O–Li 93 to 104°) and 4 Si. Through its 4 O, Li2 shares edges with 1 Na, 1 Li and 1 Si, and corners with 2 Na, 6 Li (Li–O–Li 93 to 157°) and 2 Si. Through its 4 O, Si shares edges with 2 Na and 2 Li, and corners with 8 Li. That count leaves out Rb and K.", "The formation energy is relative to bcc Rb, bcc K, bcc Na, bcc Li, diamond Si and O₂ molecules.", "No moments survive from a start with parallel spins.", "The band gap is indirect, from a point near k = (0, 0, 0.33) to Γ. The least direct gap lies at Γ. Here k is in the reciprocal axes of the conventional cell."]}, "run_times": {"relaxation_and_ground_state": ["The learned potential PET-MAD, first guess at the structure, which DFT may not use (36 atoms): 11 s on 4 vCPUs (AMD EPYC).", "r²SCAN single point, 2 runs (36 atoms): 7 s (32 k-points, spin-polarised) and 8 s (96 k-points) on 16 vCPUs.", "r²SCAN relaxation (36 atoms, 32 k-points, 5 steps): 7 s on 16 vCPUs (AMD EPYC).", "r²SCAN single point with band energies, 2 runs (36 atoms, 32 k-points): 6 s (bands at 9 k-points) and 11 s (bands at 38 k-points) on 16 vCPUs.", "Together these used 11 vCPU-minutes."]}}